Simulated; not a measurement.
{"series": "Core levels after adsorption of ClF3 on hydroxylated crystalline oxides", "what_changes": "the oxide", "about": "These values are gathered from the members' own records, and the series may have further members that aren't given here. A pair of members is compared in the methods that have both. The methods disagree on it if two put it in opposite orders, each by more than any stated margin, and it's otherwise too close to tell if one is within that margin. Signs are counted likewise. A percentage is null where the mean size is within the margin. Agreement between methods doesn't show that they're right.", "quantities": [{"quantity": "F 1s binding energy from the clean face's vacuum level, in eV", "methods_and_checks": ["Plane-wave PAW DFT in VASP 6.6.1, as the difference of total energies with and without a core hole, corrected on a surface for the hole's periodic images. Each functional takes the same structure, which r²SCAN+rVV10 in our DFT code relaxed, mostly from a learned potential's proposal. Each element's binding energies are tied to one measured line, so the functionals' agreement on their size shows little, and it's their changes between members that test them. The runs have a frozen core, and on our test molecules r²SCAN's 2p shifts of Al, Si, P and S were on average 6 to 7% larger than all-electron PySCF's, by up to 0.6 eV, and some metals' were off by as large a share or more. A small shift whose initial- and final-state parts nearly cancel can be off by a larger one. A member with unlike atoms of an element gives the sort that its note names. Unless the quantity names an element, that atom can be of another element from one member to the next, as the one that binds comes first. Outside metals each face has its own zero, its vacuum level, so a change of binding energy between faces includes that of their potentials, and spectra wouldn't show it as it stands. Members can differ in their site and coverage, and their own records have the known errors."], "members": [{"member": "hydroxylated α-Al₂O₃(0001), with 15.3 bridging OH per nm²", "note": "1s of F in ClF3 (which has no bond to the surface), bonded to Cl; the mean of 2 at 689.36 and 1 at 689.59 in r²SCAN; its own record has a doubt; its sort is unchecked against measurements. At least one line's energy was slow to settle, probably as electrons drifted into a level that the hole pulls down, so every functional's value may include some or all of that transfer. At least one line's values, but for PBEsol's, are from a second start, which stops sooner, with less transfer of electrons, and where a transfer is real the first may be the better.", "HSE06": 689.45, "PBEsol": 689.4}, {"member": "hydroxylated anatase TiO₂(001), with 4.7 terminal OH per nm²", "note": "1s of F in ClF3, bonded to Ti of the surface; its own record has a doubt; its sort is unchecked against measurements", "r²SCAN": 689.79, "HSE06": 689.77, "PBEsol": 689.8}, {"member": "hydroxylated wurtzite ZnO(0001), with 5.6 bridging OH per nm²", "note": "1s of F in ClF3, bonded to Zn of the surface; its own record has a doubt; its sort is unchecked against measurements", "r²SCAN": 686.94, "HSE06": 686.79, "PBEsol": 686.99}, {"member": "hydroxylated monoclinic ZrO₂(-111), with 4.5 bridging OH per nm²", "note": "1s of F in ClF3, bonded to Zr of the surface; its sort is unchecked against measurements", "r²SCAN": 688.78, "HSE06": 688.68, "PBEsol": 688.86}, {"member": "hydroxylated monoclinic HfO₂(-111), with 2.3 terminal OH and 2.3 bridging OH per nm²", "note": "1s of F in ClF3, bonded to Hf of the surface; its own record has a doubt; its sort is unchecked against measurements. Its energy was slow to settle, probably as electrons drifted into a level that the hole pulls down, so every functional's value may include some or all of that transfer.", "r²SCAN": 689.45, "HSE06": 689.37, "PBEsol": 689.5}]}, {"quantity": "shift from free ClF3's F bonded to Cl, in eV", "methods_and_checks": ["Plane-wave PAW DFT in VASP 6.6.1, as the difference of total energies with and without a core hole, corrected on a surface for the hole's periodic images. Each functional takes the same structure, which r²SCAN+rVV10 in our DFT code relaxed, mostly from a learned potential's proposal. Each element's binding energies are tied to one measured line, so the functionals' agreement on their size shows little, and it's their changes between members that test them. The runs have a frozen core, and on our test molecules r²SCAN's 2p shifts of Al, Si, P and S were on average 6 to 7% larger than all-electron PySCF's, by up to 0.6 eV, and some metals' were off by as large a share or more. A small shift whose initial- and final-state parts nearly cancel can be off by a larger one. A member with unlike atoms of an element gives the sort that its note names. Unless the quantity names an element, that atom can be of another element from one member to the next, as the one that binds comes first. Outside metals each face has its own zero, its vacuum level, so a change of binding energy between faces includes that of their potentials, and spectra wouldn't show it as it stands. Members can differ in their site and coverage, and their own records have the known errors."], "members": [{"member": "hydroxylated α-Al₂O₃(0001), with 15.3 bridging OH per nm²", "note": "1s of F in ClF3 (which has no bond to the surface), bonded to Cl; the mean of 2 at -2.99 and 1 at -5.18 in r²SCAN; counted from free ClF3's F bonded to Cl (the mean of 2 such atoms, at 692.35 eV in r²SCAN) and free ClF3's F bonded to Cl (the one at 694.77 eV in r²SCAN, 1.61 Å from its heavy neighbour); its own record has a doubt; its sort is unchecked against measurements. At least one line's energy was slow to settle, probably as electrons drifted into a level that the hole pulls down, so every functional's value may include some or all of that transfer. At least one line's values, but for PBEsol's, are from a second start, which stops sooner, with less transfer of electrons, and where a transfer is real the first may be the better.", "r²SCAN": -3.72, "HSE06": -3.66, "PBEsol": -3.77}, {"member": "hydroxylated anatase TiO₂(001), with 4.7 terminal OH per nm²", "note": "1s of F in ClF3, bonded to Ti of the surface; counted from free ClF3's F bonded to Cl (the mean of 3 such atoms, at 693.16 eV in r²SCAN, which lie from 692.35 to 694.77); its own record has a doubt; its sort is unchecked against measurements", "HSE06": -3.34, "PBEsol": -3.38}, {"member": "hydroxylated wurtzite ZnO(0001), with 5.6 bridging OH per nm²", "note": "1s of F in ClF3, bonded to Zn of the surface; counted from free ClF3's F bonded to Cl (the one at 692.36 eV in r²SCAN, 1.71 Å from its heavy neighbour); its own record has a doubt; its sort is unchecked against measurements", "r²SCAN": -5.42, "HSE06": -5.44, "PBEsol": -5.45}, {"member": "hydroxylated monoclinic ZrO₂(-111), with 4.5 bridging OH per nm²", "note": "1s of F in ClF3, bonded to Zr of the surface; counted from free ClF3's F bonded to Cl (the one at 692.35 eV in r²SCAN, 1.71 Å from its heavy neighbour); its sort is unchecked against measurements", "r²SCAN": -3.57, "HSE06": -3.55, "PBEsol": -3.58}, {"member": "hydroxylated monoclinic HfO₂(-111), with 2.3 terminal OH and 2.3 bridging OH per nm²", "note": "1s of F in ClF3, bonded to Hf of the surface; counted from free ClF3's F bonded to Cl (the one at 692.35 eV in r²SCAN, 1.71 Å from its heavy neighbour); its own record has a doubt; its sort is unchecked against measurements. Its energy was slow to settle, probably as electrons drifted into a level that the hole pulls down, so every functional's value may include some or all of that transfer.", "r²SCAN": -2.9, "HSE06": -2.87, "PBEsol": -2.94}]}, {"quantity": "Cl 2p3/2 binding energy from the clean face's vacuum level, in eV", "methods_and_checks": ["Plane-wave PAW DFT in VASP 6.6.1, as the difference of total energies with and without a core hole, corrected on a surface for the hole's periodic images. Each functional takes the same structure, which r²SCAN+rVV10 in our DFT code relaxed, mostly from a learned potential's proposal. Each element's binding energies are tied to one measured line, so the functionals' agreement on their size shows little, and it's their changes between members that test them. The runs have a frozen core, and on our test molecules r²SCAN's 2p shifts of Al, Si, P and S were on average 6 to 7% larger than all-electron PySCF's, by up to 0.6 eV, and some metals' were off by as large a share or more. A small shift whose initial- and final-state parts nearly cancel can be off by a larger one. A member with unlike atoms of an element gives the sort that its note names. Unless the quantity names an element, that atom can be of another element from one member to the next, as the one that binds comes first. Outside metals each face has its own zero, its vacuum level, so a change of binding energy between faces includes that of their potentials, and spectra wouldn't show it as it stands. Members can differ in their site and coverage, and their own records have the known errors."], "members": [{"member": "hydroxylated anatase TiO₂(001), with 4.7 terminal OH per nm²", "note": "2p3/2 of Cl in ClF3, bonded to 2 F, and to O of the surface; its own record has a doubt; its sort is unchecked against measurements. Its energy was slow to settle, probably as electrons drifted into a level that the hole pulls down, so every functional's value may include some or all of that transfer.", "r²SCAN": 208.83, "HSE06": 209.73, "PBEsol": 208.56}, {"member": "hydroxylated wurtzite ZnO(0001), with 5.6 bridging OH per nm²", "note": "2p3/2 of Cl in ClF3, bonded to 2 F, and to O of the surface; its own record has a doubt; its sort is unchecked against measurements. Its energy was slow to settle, probably as electrons drifted into a level that the hole pulls down, so every functional's value may include some or all of that transfer. Its values, but for PBEsol's, are from a second start, which stops sooner, with less transfer of electrons, and where a transfer is real the first may be the better.", "r²SCAN": 206.56, "HSE06": 207.24, "PBEsol": 206.34}, {"member": "hydroxylated monoclinic ZrO₂(-111), with 4.5 bridging OH per nm²", "note": "2p3/2 of Cl in ClF3, bonded to 2 F, and to O of the surface; its own record has a doubt; its sort is unchecked against measurements. Its energy was slow to settle, probably as electrons drifted into a level that the hole pulls down, so every functional's value may include some or all of that transfer.", "r²SCAN": 208.11, "HSE06": 208.85, "PBEsol": 207.97}], "agreement": {"margin": 0.1, "all methods": {"on_each_member's_sign": {"agree": 3, "disagree": 0}, "on_each_pair's_order": {"agree": 3, "disagree": 0}}, "HSE06 against r²SCAN": {"on_each_member's_sign": {"agree": 3, "disagree": 0}, "on_each_pair's_order": {"agree": 3, "disagree": 0}, "mean_difference": 0.773, "mean_absolute_difference_as_percent_of_the_mean_size": 0.4, "mean_absolute_difference_in_changes_between_members_as_percent_of_their_mean_size": 9.7}, "PBEsol against r²SCAN": {"on_each_member's_sign": {"agree": 3, "disagree": 0}, "on_each_pair's_order": {"agree": 3, "disagree": 0}, "mean_difference": -0.21, "mean_absolute_difference_as_percent_of_the_mean_size": 0.1, "mean_absolute_difference_in_changes_between_members_as_percent_of_their_mean_size": 5.7}}}, {"quantity": "shift from free ClF3's Cl bonded to 3 F, in eV", "methods_and_checks": ["Plane-wave PAW DFT in VASP 6.6.1, as the difference of total energies with and without a core hole, corrected on a surface for the hole's periodic images. Each functional takes the same structure, which r²SCAN+rVV10 in our DFT code relaxed, mostly from a learned potential's proposal. Each element's binding energies are tied to one measured line, so the functionals' agreement on their size shows little, and it's their changes between members that test them. The runs have a frozen core, and on our test molecules r²SCAN's 2p shifts of Al, Si, P and S were on average 6 to 7% larger than all-electron PySCF's, by up to 0.6 eV, and some metals' were off by as large a share or more. A small shift whose initial- and final-state parts nearly cancel can be off by a larger one. A member with unlike atoms of an element gives the sort that its note names. Unless the quantity names an element, that atom can be of another element from one member to the next, as the one that binds comes first. Outside metals each face has its own zero, its vacuum level, so a change of binding energy between faces includes that of their potentials, and spectra wouldn't show it as it stands. Members can differ in their site and coverage, and their own records have the known errors."], "members": [{"member": "hydroxylated anatase TiO₂(001), with 4.7 terminal OH per nm²", "note": "2p3/2 of Cl in ClF3, bonded to 2 F, and to O of the surface; counted from free ClF3's Cl bonded to 3 F; its own record has a doubt; its sort is unchecked against measurements. Its energy was slow to settle, probably as electrons drifted into a level that the hole pulls down, so every functional's value may include some or all of that transfer.", "r²SCAN": -3.96, "HSE06": -3.39, "PBEsol": -4.02}, {"member": "hydroxylated wurtzite ZnO(0001), with 5.6 bridging OH per nm²", "note": "2p3/2 of Cl in ClF3, bonded to 2 F, and to O of the surface; counted from free ClF3's Cl bonded to 3 F; its own record has a doubt; its sort is unchecked against measurements. Its energy was slow to settle, probably as electrons drifted into a level that the hole pulls down, so every functional's value may include some or all of that transfer. Its values, but for PBEsol's, are from a second start, which stops sooner, with less transfer of electrons, and where a transfer is real the first may be the better.", "r²SCAN": -6.22, "HSE06": -5.88, "PBEsol": -6.24}, {"member": "hydroxylated monoclinic ZrO₂(-111), with 4.5 bridging OH per nm²", "note": "2p3/2 of Cl in ClF3, bonded to 2 F, and to O of the surface; counted from free ClF3's Cl bonded to 3 F; its own record has a doubt; its sort is unchecked against measurements. Its energy was slow to settle, probably as electrons drifted into a level that the hole pulls down, so every functional's value may include some or all of that transfer.", "r²SCAN": -4.68, "HSE06": -4.27, "PBEsol": -4.61}], "agreement": {"margin": 0.1, "all methods": {"on_each_member's_sign": {"agree": 3, "disagree": 0}, "on_each_pair's_order": {"agree": 3, "disagree": 0}}, "HSE06 against r²SCAN": {"on_each_member's_sign": {"agree": 3, "disagree": 0}, "on_each_pair's_order": {"agree": 3, "disagree": 0}, "mean_difference": 0.44, "mean_absolute_difference_as_percent_of_the_mean_size": 8.9, "mean_absolute_difference_in_changes_between_members_as_percent_of_their_mean_size": 10.2}, "PBEsol against r²SCAN": {"on_each_member's_sign": {"agree": 3, "disagree": 0}, "on_each_pair's_order": {"agree": 3, "disagree": 0}, "mean_difference": -0.00333, "mean_absolute_difference_as_percent_of_the_mean_size": 1.0, "mean_absolute_difference_in_changes_between_members_as_percent_of_their_mean_size": 5.8}}}, {"quantity": "shift from the substrate's own line, of a surface atom that the species has changed, in eV", "methods_and_checks": ["Plane-wave PAW DFT in VASP 6.6.1, as the difference of total energies with and without a core hole, corrected on a surface for the hole's periodic images. Each functional takes the same structure, which r²SCAN+rVV10 in our DFT code relaxed, mostly from a learned potential's proposal. Each element's binding energies are tied to one measured line, so the functionals' agreement on their size shows little, and it's their changes between members that test them. The runs have a frozen core, and on our test molecules r²SCAN's 2p shifts of Al, Si, P and S were on average 6 to 7% larger than all-electron PySCF's, by up to 0.6 eV, and some metals' were off by as large a share or more. A small shift whose initial- and final-state parts nearly cancel can be off by a larger one. A member with unlike atoms of an element gives the sort that its note names. Unless the quantity names an element, that atom can be of another element from one member to the next, as the one that binds comes first. Outside metals each face has its own zero, its vacuum level, so a change of binding energy between faces includes that of their potentials, and spectra wouldn't show it as it stands. Members can differ in their site and coverage, and their own records have the known errors."], "members": [{"member": "hydroxylated anatase TiO₂(001), with 4.7 terminal OH per nm²", "note": "2p3/2 of surface Ti bonded to 5 O, and to F of the species; its own record has a doubt; its sort is unchecked against measurements", "r²SCAN": 0.12, "HSE06": 0.1, "PBEsol": 0.12}, {"member": "hydroxylated wurtzite ZnO(0001), with 5.6 bridging OH per nm²", "note": "2p3/2 of surface Zn bonded to 4 O, and to F of the species; its own record has a doubt; its sort is unchecked against measurements. Its polar slab has a field that, by a PBEsol test of one ending, lowers the top's lines against the substrate's own by roughly 0.2 eV, which can be most of a shift.", "r²SCAN": 0.26, "HSE06": 0.31, "PBEsol": 0.17}, {"member": "hydroxylated monoclinic ZrO₂(-111), with 4.5 bridging OH per nm²", "note": "3d5/2 of surface Zr bonded to 6 O, and to F of the species; its sort is unchecked against measurements", "r²SCAN": -0.05, "HSE06": -0.05, "PBEsol": -0.04}, {"member": "hydroxylated monoclinic HfO₂(-111), with 2.3 terminal OH and 2.3 bridging OH per nm²", "note": "4f7/2 of surface Hf bonded to 6 O, and to F of the species; its own record has a doubt; its sort is unchecked against measurements", "r²SCAN": 0.24, "HSE06": 0.24, "PBEsol": 0.23}], "agreement": {"margin": 0.1, "all methods": {"on_each_member's_sign": {"agree": 2, "disagree": 0, "too_close_to_tell": 2}, "on_each_pair's_order": {"agree": 4, "disagree": 0, "too_close_to_tell": 2}}, "HSE06 against r²SCAN": {"on_each_member's_sign": {"agree": 2, "disagree": 0, "too_close_to_tell": 2}, "on_each_pair's_order": {"agree": 5, "disagree": 0, "too_close_to_tell": 1}, "mean_difference": 0.0075, "mean_absolute_difference_as_percent_of_the_mean_size": 10.4, "mean_absolute_difference_in_changes_between_members_as_percent_of_their_mean_size": 20.0}, "PBEsol against r²SCAN": {"on_each_member's_sign": {"agree": 3, "disagree": 0, "too_close_to_tell": 1}, "on_each_pair's_order": {"agree": 4, "disagree": 0, "too_close_to_tell": 2}, "mean_difference": -0.0225, "mean_absolute_difference_as_percent_of_the_mean_size": 16.4, "mean_absolute_difference_in_changes_between_members_as_percent_of_their_mean_size": 29.5}}}]}